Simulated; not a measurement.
{"formula": "RbFeCoAs2", "space_group": "I-4m2", "property": "relaxed structure and formation energy", "method": {"name": "r²SCAN", "program": "dft", "known_error": "On magnetic metals in our tests, it missed measured formation enthalpies by 0.08 eV per atom and volumes by 2% on average. Its competing phases and elements may have used any of our builds. Put on one zero, their energies agreed within 0.13 meV per atom in nine of ten, but about one magnetic run in fifty ended in another state."}, "notes": ["A learned potential took the relaxation's first steps, and DFT finished it. No distortion of lower symmetry was looked for, except any that an order of spins or orbitals brings, so the crystal may be unstable against one.", "The hull is built from a list of measured and predicted phases of these elements, in the same method. Most of those were relaxed by a learned potential and then loosely by DFT, which in a few left the potential's cell as it was.", "In our tests the cohesive energies of 22 transition metals missed by 0.4 eV per atom on average, and a compound carries its elements' errors in proportion.", "Our list of phases has no other structure of this formula, so none was compared.", "r²SCAN puts the magnetic metals Cr, Fe and Co too low in energy beside many of their compounds, so one that has been made can seem unstable, most of all where that element is among its competing phases. In our tests, the formation energies of CoSb, Co₂P, Zr₂Co, HfCo₂, FeGe, FeSi and Cr₃Si lay about 0.1 to 0.2 eV per atom above measured ones, but those of Pt's alloys with Cr or Fe (CrPt₃, FePt, FePt₃ and Fe₃Pt) lay about as far below.", "r²SCAN can give a metal moments that are too large, or that the real one lacks, and can choose the wrong order."], "caution": "Some of these results are doubtful; see the notes after them.", "structure": {"cell": {"a": 3.959, "c": 14.078}, "sites": [["Rb", "2a", 0, 0, 0], ["Fe", "2c", 0, 0.5, 0.25], ["Co", "2d", 0, 0.5, 0.75], ["As", "4e", 0, 0, 0.3426]], "relaxed_in": "r²SCAN", "before_relaxation": {"source": "a calculated one from the Open Quantum Materials Database", "space_group": "I-4m2", "cell": {"a": 3.79, "c": 14.57}, "sites": [["Rb", "2a", 0, 0, 0], ["Fe", "2c", 0, 0.5, 0.25], ["Co", "2d", 0, 0.5, 0.75], ["As", "4e", 0, 0, 0.3403]]}}, "values": {"formation_energy_eV_per_atom": -0.365, "energy_above_hull_meV_per_atom": 27, "cohesive_energy_eV_per_atom": 3.54, "band_gap_eV": 0.0, "states_at_fermi_level_per_eV_per_atom": 0.18, "unenhanced_sommerfeld_coefficient_mJ_per_K2_per_mol_of_atoms": 0.42, "density_g_per_cm3": 5.27, "volume_Å3_per_atom": 22.06, "magnetic_order": "antiferromagnetic", "kind_of_order_is_decided_in_this_method": true, "net_moment_μB_per_formula_unit": 0.0, "dimensions_of_bonding": 3, "is_polar": false, "nearest_neighbours_Å": {"Co–As": 2.37, "Fe–As": 2.37, "Rb–As": 3.57}, "neighbours": {"Rb": "8 As at 3.57 Å [RbAs₈ cube]", "Fe": "4 As at 2.37 Å and 4 Co at 2.80 Å [FeAs₄ tetrahedron]", "Co": "4 As at 2.37 Å and 4 Fe at 2.80 Å [CoAs₄ tetrahedron]", "As": "2 Fe at 2.37 Å, 2 Co at 2.37 Å and 4 Rb at 3.57 Å"}, "shortest_distances_of_other_pairs_Å": {"Rb–Rb": 3.96, "Fe–Fe": 3.96, "Co–Co": 3.96}, "lowest_mixture_of_other_formulas": [{"formula": "Rb2As3", "space_group": "Fmmm", "share_of_atoms": 0.444, "formation_energy_eV_per_atom": -0.547, "structure_is_from": "the Materials Project"}, {"formula": "FeCo", "space_group": "Pm-3m", "share_of_atoms": 0.311, "formation_energy_eV_per_atom": -0.219, "structure_is_from": "the Materials Project"}, {"formula": "CoAs2", "space_group": "P2_1/c", "share_of_atoms": 0.133, "formation_energy_eV_per_atom": -0.277, "structure_is_from": "the Materials Project"}, {"formula": "RbFe2As2", "space_group": "I4/mmm", "share_of_atoms": 0.111, "formation_energy_eV_per_atom": -0.396, "structure_is_from": "the Materials Project"}], "energy_above_that_mixture_meV_per_atom": 27}, "notes_on_the_results": {"notes": ["The states at the Fermi level are averaged over about 0.1 eV. Its bands overlap so little that this average may be what gives it most of them, so they and the Sommerfeld coefficient are only rough.", "Through its 4 As, Fe shares edges with 4 Co, and corners with 4 Fe (Fe–As–Fe 113°). Through its 4 As, Co shares edges with 4 Fe, and corners with 4 Co (Co–As–Co 113°). That count leaves out Rb.", "The formation energy is relative to bcc Rb, ferromagnetic bcc Fe, ferromagnetic fcc Co (lower in r²SCAN than its usual form) and black As (not its usual form).", "In its magnetic order, a distortion strains the crystal by up to 0.6%, which is averaged out in the structure that is given.", "Any gap is under 0.05 eV, as the valence and conduction bands touch or nearly do.", "Its bands, in r²SCAN, touch or overlap only slightly, and that functional can close a real gap."]}, "run_times": {"relaxation_and_ground_state": ["The learned potential PET-OMat, first guess at the structure, which DFT may not use (5 atoms): 14 s on 4 vCPUs (Intel Xeon).", "r²SCAN single point (5 atoms, 100 k-points, spin-polarised): 2.1 min on 4 vCPUs (Intel Xeon).", "r²SCAN relaxation, 2 runs (5 atoms, 400 k-points): 21 s (6 steps) and 38 s (spin-polarised, 5 steps) on 4 vCPUs (Intel Xeon).", "r²SCAN relaxation, 2 runs (10 atoms, 200 k-points, spin-polarised): 16 s (6 steps) and 43 s (5 steps) on 16 vCPUs (Intel Xeon).", "r²SCAN single point, 12 runs: from 15 s (5 atoms, 400 k-points, light settings) to 71 s (5 atoms, 800 k-points, spin-polarised) on 4 vCPUs (Intel Xeon), summing to 6.6 min.", "r²SCAN single point, 5 runs (spin-polarised): from 17 s (10 atoms, 288 k-points, light settings) to 1.7 min (20 atoms, 128 k-points, light settings) on 16 vCPUs (Intel Xeon), summing to 3.6 min.", "r²SCAN single point with band energies, 2 runs (10 atoms, 420 k-points, spin-polarised): 12 s (bands at 30 k-points) and 22 s (bands at 190 k-points) on 16 vCPUs (AMD EPYC).", "Together these used 2.0 vCPU-hours."]}}